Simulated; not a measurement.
{"formula": "ZnSiN2", "space_group": "Pna2_1", "property": "the band gap in LAK, TASK, mTASK or HLE17, semilocal stand-ins for a hybrid", "method": {"name": "a meta-GGA made for gaps, starting from the crystal as relaxed in r²SCAN", "program": "VASP 6.6.1", "settings": {"functional": "TASK"}, "run_in": "TASK", "in_general": "Each meta-GGA is self-consistent on the ground state's structure and magnetic order, without spin–orbit coupling. Against measured gaps, our mean signed errors for s–p semiconductors and for insulators over 4.5 eV were: TASK +0.1 and −0.5 eV, mTASK +0.4 and +0.5, LAK −0.2 and −2.4, HLE17 −0.3 and −1.7, and r²SCAN −0.6 and −2.5. All were low for oxides with empty d shells, and TASK averaged −0.7 in oxides and fluorides. VASP gives the levels, and our own scripts find the band edges. Any check in GPAW calls Libxc through a wrapper of our own for LAK and HLE17, and makes some of its PAW files afresh."}, "structure": {"cell": {"a": 5.235, "b": 6.254, "c": 5.022}, "sites": [["Zn", "4a", 0.0836, 0.1245, 0], ["Si", "4a", 0.0727, 0.6251, 0.001], ["N", "4a", 0.0555, 0.5988, 0.3469], ["N", "4a", 0.1077, 0.1519, 0.4055]], "relaxed_in": "r²SCAN", "starting_structure": "a calculated one from the Materials Project"}, "values": {"band_gap_in_TASK_in_eV": 4.62, "excess_of_the_least_direct_gap_over_the_band_gap_in_TASK_in_eV": 0.27}, "notes_on_the_results": {"notes": ["Band gap in TASK, by VASP, on the structure that r²SCAN gave: 4.62 eV, indirect, from the zone-boundary point k = (0, 0.5, 0.5) to Γ. The least direct gap is 4.89 eV, at Γ. Here k is in the reciprocal axes of the conventional cell.", "Band gap in r²SCAN itself, by our DFT code in the ground state: 3.87 eV, indirect, from the zone-boundary point k = (0, 0.5, 0.5) to Γ."]}, "run_times": {"this_calculation": ["VASP, TASK ground state and band-edge search (16 atoms, 72 k-points): 4.0 min on 16 vCPUs (AMD EPYC)."]}}